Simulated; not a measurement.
{"formula": "Ti4CuSnC2", "space_group": "P-6m2", "property": "a calculation that gave no result", "of": {"calculation": "magnetocrystalline anisotropy", "settings": {"functional": "r2SCAN", "self-consistent": false}}, "method": {"name": "magnetocrystalline anisotropy, for the crystal as relaxed in r²SCAN", "program": "dft"}, "caution": "The crystal's structure or ground state is in some doubt; see the notes after the results.", "structure": {"cell": {"a": 3.099, "c": 13.359}, "sites": [["Ti", "2g", 0, 0, 0.3246], ["Ti", "2h", "1/3", "2/3", 0.1528], ["Cu", "1a", 0, 0, 0], ["Sn", "1d", "1/3", "2/3", 0.5], ["C", "2i", "2/3", "1/3", 0.2399]], "relaxed_in": "r²SCAN", "starting_structure": "a calculated one from the Open Quantum Materials Database"}, "ground_state": {"method": "r²SCAN", "program": "dft", "energy_above_hull_meV_per_atom": 90, "magnetic_order": "ferromagnetic", "kind_of_order_is_decided_in_this_method": false}, "notes_on_the_results": {"notes": ["The anisotropy is not settled, since the spins' response to spin–orbit coupling could not be solved.", "The remaining notes are on the crystal's structure and ground state.", "The magnetic order is undecided, since a rougher run with opposed spins, which are slight within the atomic spheres, ended near or below parallel spins and wasn't followed up. DFT often gives a metal weak moments that the real one lacks, so this one's may not be real."]}, "run_times": {"this_calculation": ["r²SCAN single point with force-theorem magnetic anisotropy, stopped by an error (8 atoms, 432 k-points, spin-polarised): 23 s on 16 vCPUs (AMD EPYC)."]}}